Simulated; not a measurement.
{"formula": "La4Cu3MoO12", "space_group": "P2_1/m", "property": "band gap and magnetic moments under pressure", "method": {"name": "r²SCAN, from cells of slightly less and more volume with the shape and atoms relaxed, at 0 K", "program": "dft", "known_error": "In our tests of r²SCAN on nine mostly stiff crystals without moments, the gap's dE/d ln V was on average 1.0 eV from the measured one and its dE/dP 7 meV per GPa, though a soft crystal's error per GPa can be many times that, and those tests say nothing of a magnet's slopes."}, "notes": ["The remaining notes are on the crystal's structure and ground state.", "r²SCAN can choose the wrong magnetic order, or give one to a crystal that really has none."], "caution": "Some of these results are doubtful; see the notes after them.", "values": {"gap_slope_with_pressure_meV_per_GPa": -1.4, "gap_slope_with_log_volume_eV": 0.17, "least_direct_gap_slope_with_log_volume_eV": 0.16, "log_moment_slope_with_log_volume": 0.18, "hydrostatic_bulk_modulus_GPa": 115}, "structure": {"cell": {"a": 6.904, "b": 10.875, "c": 7.952, "beta": 90.02}, "sites": [["La", "4f", 0.2384, 0.0008, 0.1304], ["La", "4f", 0.2498, 0.5033, 0.6202], ["Cu", "2e", 0.1093, 0.25, 0.8376], ["Cu", "2e", 0.1104, 0.25, 0.4139], ["Cu", "2e", 0.5403, 0.25, 0.6335], ["Mo", "2e", 0.5816, 0.25, 0.1214], ["O", "2e", 0.2577, 0.25, 0.6259], ["O", "2e", 0.3175, 0.25, 0.1237], ["O", "2e", 0.7132, 0.25, 0.3192], ["O", "2e", 0.7132, 0.25, 0.9233], ["O", "4f", 0.0823, 0.0839, 0.8714], ["O", "4f", 0.0844, 0.0851, 0.3787], ["O", "4f", 0.4155, 0.5847, 0.3727], ["O", "4f", 0.4181, 0.5752, 0.8778]], "relaxed_in": "r²SCAN", "starting_structure": "a measured one from the Crystallography Open Database"}, "ground_state": {"method": "r²SCAN", "program": "dft", "energy_above_hull_meV_per_atom": 21, "band_gap_eV": 0.94, "magnetic_order": "antiferromagnetic", "kind_of_order_is_decided_in_this_method": false}, "notes_on_the_results": {"notes": ["With 2% less and more volume (steps of 0.02 in ln V), and the shape and atoms relaxed, in the same magnetic order, the pressure changes by +2.41 and −2.20 GPa, which is a bulk modulus of 115 GPa. Each 1% of volume changes a by 0.41%, b by 0.18% and c by 0.41%, and the angles too.", "The r²SCAN gap changes by −4 meV when squeezed and by +3 meV when stretched, so dE/d ln V is 0.17 eV and dE/dP is −1.4 meV per GPa.", "The gap stays direct, so the least direct gap has nearly the same slope.", "The integral of the spin density's size, which is 0.13 μB per atom, changes by −0.36% when squeezed and by +0.36% when stretched, so d ln m/d ln V is 0.18.", "A slope of under 1 eV in the volume is within the method's error, so even its sign is unsure.", "The remaining notes are on the crystal's structure and ground state.", "The crystal's relaxation began in space group Pm with 40 atoms in the primitive cell, and ended within 0.03 Å of the higher symmetry of space group P2_1/m.", "The magnetic order is undecided, since the lowest states are too close to rank with confidence.", "A non-collinear magnetic order, of which none was calculated, is likely to be lower.", "Without a U, the gap in r²SCAN of a compound with moments on an open d shell can be several times too narrow."]}, "run_times": {"this_property": ["r²SCAN relaxation in a fixed cell, 7 runs (40 atoms, 72 k-points, spin-polarised): from 1.9 min (1 step) to 5.0 min (6 steps) on 16 vCPUs (AMD EPYC), summing to 24 min.", "r²SCAN single point with band energies, 3 runs (40 atoms, 72 k-points, bands at 41 k-points, spin-polarised): 2.1 to 2.2 min each on 16 vCPUs (AMD EPYC), summing to 6.5 min.", "Together these used 8.2 vCPU-hours."]}}